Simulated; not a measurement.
{"formula": "LaZn2Ga", "space_group": "P6_3/mmc", "property": "orbital make-up of the electronic states", "method": {"name": "r²SCAN, with Löwdin's projections of the states", "program": "our DFT code", "known_error": "In our tests on 61 crystals, our DFT code and VASP agreed within 0.05 eV on a centre and 1 point on a share nine times in ten, but another choice of orbitals often changes a share by 10 to 60% of itself, and typically moves a centre by 0.1 eV, or by 0.3 for an early metal's d and 0.7 for a metal's p."}, "notes": ["Our DFT code projects the states on free atoms' orbitals, made orthogonal by Löwdin's method, and our own script averages over energy, so counts and shares are approximate.", "A shell's centre is the mean energy of the middle 80% of its filled states, over all its element's atoms, and its marks are the means around their 10% and 90% points. Its count includes its share of the bonds, so a formally empty shell has one too.", "In our tests against measurement (in arXiv:1505.05245 and arXiv:2007.11150), r²SCAN put the d states of Zn and Cd 1.6 to 3.2 eV too high.", "Energies are from the Fermi level, and states are counted down to −12 eV, or −17 for La 5d, Zn 3d, Ga 4s and Ga 4p. A shell may have gaps between its marks, so its centre is a mean and needn't be a level. Weight in a distant band can pull a mark far out, and the centre too.", "Densities of states are of both spins, and are converged to about 5%, except beside narrow peaks and in dips. Those at the Fermi level are averaged over about 0.1 eV, so beside a steep edge they take in its tail.", "The rest of the states lies in shells that aren't named, such as most elements' outer s, or in no orbital, as between the atoms. Most metals' empty p shells aren't projected on, so their neighbours' counts and shares take in part of that weight.", "The d shell of La is wide enough to take in part of the neighbours' states, so its weight in the filled states and at the Fermi level can be too high.", "The f shell of La is empty in the free atom, so its count is mixed in from other states, and its weight in the filled states and at the Fermi level depends much on the projection."], "values": {"filled_shells": {"La 5d": {"electrons_per_atom": 2.6, "centre_eV": -2.13, "lower_mark_eV": -6.4, "upper_mark_eV": -0.5}, "La 4f": {"electrons_per_atom": 0.2, "centre_eV": -1.59, "lower_mark_eV": -5.5, "upper_mark_eV": -0.3}, "Zn 3d": {"electrons_per_atom": 9.9, "centre_eV": -7.64, "lower_mark_eV": -7.9, "upper_mark_eV": -7.4}, "Ga 4s": {"electrons_per_atom": 1.4, "centre_eV": -6.72, "lower_mark_eV": -8.9, "upper_mark_eV": -2.7}, "Ga 4p": {"electrons_per_atom": 3.1, "centre_eV": -2.55, "lower_mark_eV": -6.3, "upper_mark_eV": -0.8}}, "states_at_the_fermi_level_per_eV_per_atom": 0.21, "mean_states_per_eV_per_atom_in_ranges_from_the_fermi_level": {"−1.5 to 0 eV": 0.53, "−0.3 to 0 eV": 0.2, "0 to 0.3 eV": 0.21, "0 to 1.5 eV": 0.52}, "shares_at_the_fermi_level_percent": {"La 5d": 44, "Ga 4p": 20, "La 4f": 9, "Ga 4s": 6, "Zn 3d": 1, "the rest": 20}, "states_at_the_fermi_level_per_eV_per_atom_of_its_element": {"La 5d": 0.37, "La 4f": 0.072, "Zn 3d": 0.006, "Ga 4s": 0.048, "Ga 4p": 0.17}}, "structure": {"cell": {"a": 4.385, "c": 10.018}, "sites": [["La", "2c", "1/3", "2/3", 0.25], ["Zn", "4f", "1/3", "2/3", 0.5757], ["Ga", "2a", 0, 0, 0]], "relaxed_in": "r²SCAN", "starting_structure": "a calculated one from the Alexandria database"}, "ground_state": {"method": "r²SCAN", "program": "our DFT code", "energy_above_hull_meV_per_atom": 89, "magnetic_order": "none"}, "notes_on_the_results": {"notes": ["Within 1.5 eV of the Fermi level the density of states, per eV and atom and averaged over about 0.1 eV, is highest (1.04) at −0.95 eV. It stays above half of that from −1.38 to −0.73 eV. Within 1.5 eV of the Fermi level it is lowest (0.20) at −0.05 eV."]}, "run_times": {"this_property": ["Our DFT code, r²SCAN single point with density of states (8 atoms, 324 k-points, 2,023-point k-mesh for the density of states): 29 s on 4 vCPUs (AMD EPYC)."]}}